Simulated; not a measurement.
{"formula": "C10H14N8O5", "space_group": "Pmmn", "property": "electric field gradients and quadrupole couplings", "method": {"name": "r²SCAN+rVV10", "program": "dft", "known_error": "In our tests on 74 crystals, 83 quadrupole couplings of various elements lay typically 10% from the measured ones, and within 25% four times in five, though small ones can be far off."}, "notes": ["The gradients are for atoms at rest. Vzz is the tensor's principal value of largest size. A coupling is the size of eQVzz/h, for the isotope's tabulated quadrupole moment Q (Stone, IAEA, INDC(NDS)-0833, 2021). A site's number counts its element's sites in the structure's order.", "Our tests had no ²H, and no ¹⁴N in a molecule. Where water or a CH₃, NH₃ or NH₄ group turns, a measured coupling is an average, and can be far smaller.", "The remaining notes are on the crystal's structure and ground state.", "In a crystal of molecules, the gap in r²SCAN+rVV10 was typically 35 to 45% narrower than by G₀W₀ in our tests."], "caution": "Some of these results are doubtful; see the notes after them.", "values": {"sites": {"C1": {"Vzz_1e21_V_per_m2": -2.93, "asymmetry": 0.52}, "C2": {"Vzz_1e21_V_per_m2": -2.7, "asymmetry": 0.65}, "C3": {"Vzz_1e21_V_per_m2": -3.45, "asymmetry": 0.77}, "C4": {"Vzz_1e21_V_per_m2": 2.6, "asymmetry": 0.43}, "H1": {"Vzz_1e21_V_per_m2": 2.66, "asymmetry": 0.02, "isotope": "2H", "quadrupole_coupling_size_MHz": 0.184, "highest_NQR_line_MHz": 0.139}, "H2": {"Vzz_1e21_V_per_m2": 2.59, "asymmetry": 0.03, "isotope": "2H", "quadrupole_coupling_size_MHz": 0.179, "highest_NQR_line_MHz": 0.135}, "H3": {"Vzz_1e21_V_per_m2": 2.6, "asymmetry": 0.08, "isotope": "2H", "quadrupole_coupling_size_MHz": 0.18, "highest_NQR_line_MHz": 0.139}, "H4": {"Vzz_1e21_V_per_m2": 4.04, "asymmetry": 0.13, "isotope": "2H", "quadrupole_coupling_size_MHz": 0.279, "highest_NQR_line_MHz": 0.219}, "H5": {"Vzz_1e21_V_per_m2": 2.65, "asymmetry": 0.08, "isotope": "2H", "quadrupole_coupling_size_MHz": 0.183, "highest_NQR_line_MHz": 0.141}, "H6": {"Vzz_1e21_V_per_m2": 2.88, "asymmetry": 0.2, "isotope": "2H", "quadrupole_coupling_size_MHz": 0.199, "highest_NQR_line_MHz": 0.159}, "O1": {"Vzz_1e21_V_per_m2": -15.2, "asymmetry": 0.76, "isotope": "17O", "quadrupole_coupling_size_MHz": 9.41, "highest_NQR_line_MHz": 2.59}, "O2": {"Vzz_1e21_V_per_m2": -12.1, "asymmetry": 0.85, "isotope": "17O", "quadrupole_coupling_size_MHz": 7.49, "highest_NQR_line_MHz": 2.03}, "N1": {"Vzz_1e21_V_per_m2": -10.7, "asymmetry": 0.04, "Vzz_axis": "at 89° to its shortest bond (to C)", "isotope": "14N", "quadrupole_coupling_size_MHz": 5.3, "highest_NQR_line_MHz": 4.03}, "N2": {"Vzz_1e21_V_per_m2": -8.84, "asymmetry": 0.32, "Vzz_axis": "at 88° to the line to its nearest atom, an H", "isotope": "14N", "quadrupole_coupling_size_MHz": 4.37, "highest_NQR_line_MHz": 3.63}}}, "structure": {"origin_choice": 2, "cell": {"a": 10.173, "b": 11.912, "c": 4.895}, "sites": [["C", "4e", 0.25, 0.0163, 0.088], ["C", "4e", 0.25, 0.5921, 0.9069], ["C", "4f", 0.579, 0.25, 0.1309], ["C", "8g", 0.0648, 0.591, 0.1914], ["H", "4e", 0.25, 0.0941, 0.9714], ["H", "4e", 0.25, 0.5758, 0.687], ["H", "4f", 0.0274, 0.25, 0.1017], ["H", "4f", 0.1748, 0.25, 0.5519], ["H", "4f", 0.5999, 0.25, 0.3501], ["H", "8g", 0.1032, 0.057, 0.4015], ["O", "2a", 0.25, 0.25, 0.4305], ["O", "8g", 0.0384, 0.1223, 0.7002], ["N", "8g", 0.1297, 0.6481, -0.0119], ["N", "8g", 0.1313, 0.4955, 0.2462]], "relaxed_in": "r²SCAN+rVV10", "starting_structure": "a measured one from the Crystallography Open Database"}, "ground_state": {"method": "r²SCAN+rVV10", "program": "dft", "energy_above_hull_meV_per_atom": 114, "magnetic_order": "none"}, "notes_on_the_results": {"notes": ["By Löwdin's projections, N1's p orbital along the axis of Vzz holds 1.66 electrons, and the two across it 1.17 each on average; N2's p orbital along the axis of Vzz holds 1.66 electrons, and the two across it 1.23 each on average. These counts move charge from anions to cations, so they compare only between sites with like neighbours, and to about 0.03 electron. In our tests such counts followed large changes of a gradient, but not always those of about 10%.", "Where the asymmetry is near 1, Vzz's sign and axis say little.", "The remaining notes are on the crystal's structure and ground state.", "Its volume ends 5% smaller than in the measured structure from which it began. The calculation leaves out thermal and zero-point expansion."]}, "run_times": {"this_property": ["r²SCAN+rVV10 single point with electric field gradients (74 atoms, 72 k-points): 22 s on 16 vCPUs (AMD EPYC).", "r²SCAN+rVV10 single point (74 atoms, 72 k-points): 25 s on 16 vCPUs (Intel Xeon).", "Together these used 13 vCPU-minutes."]}}